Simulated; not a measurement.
{"formula": "Mo2CrPtN", "space_group": "P4/mmm", "property": "magnetic moments under pressure", "method": {"name": "r²SCAN, from cells of slightly less and more volume with the shape and atoms relaxed, at 0 K", "program": "dft", "known_error": "In our tests of r²SCAN on three strongly magnetic metals, the net moment's fall with pressure was within 12% of the measured one in two of them, but three times too small in YFe₂, and in 29 crystals whose d ln m/d ln V was 1 or more, another meta-GGA found no magnetic order in half, and typically differed by a factor of two in the rest."}, "notes": ["The values leave out spin–orbit coupling.", "The remaining notes are on the crystal's structure and ground state.", "r²SCAN can give a metal moments that are too large, or that the real one lacks, and can choose the wrong order."], "caution": "The crystal's structure or ground state is in some doubt; see the notes after the results.", "values": {"log_moment_slope_with_log_volume": 1.91, "hydrostatic_bulk_modulus_GPa": 240}, "structure": {"cell": {"a": 4.049, "c": 4.015}, "sites": [["Mo", "2e", 0, 0.5, 0.5], ["Cr", "1a", 0, 0, 0], ["Pt", "1c", 0.5, 0.5, 0], ["N", "1b", 0, 0, 0.5]], "relaxed_in": "r²SCAN", "starting_structure": "a calculated one, made by putting other elements into a structure from the Materials Project or the Crystallography Open Database and relaxing it with the learned potential PET-OMat"}, "ground_state": {"method": "r²SCAN", "program": "dft", "energy_above_hull_meV_per_atom": 168, "magnetic_order": "antiferromagnetic", "kind_of_order_is_decided_in_this_method": false}, "notes_on_the_results": {"notes": ["With 2% less and more volume (steps of 0.02 in ln V), and the shape and atoms relaxed, in the same magnetic order, the pressure changes by +5.02 and −4.59 GPa, which is a bulk modulus of 240 GPa. Each 1% of volume changes a by 0.25% and c by 0.50%.", "The integral of the spin density's size, which is 0.74 μB per atom, changes by −3.98% when squeezed and by +3.67% when stretched, so d ln m/d ln V is 1.91.", "The remaining notes are on the crystal's structure and ground state.", "The magnetic order is undecided, since the lowest states are too close to rank with confidence.", "Against the structure on which the magnetic orders were first compared, the lowest one's relaxation strains the crystal by up to 1.3%."]}, "run_times": {"this_property": ["r²SCAN relaxation in a fixed cell, 5 runs (10 atoms, 9×9×9 k-mesh, spin-polarised, 1 step): 9 to 15 s each on 16 vCPUs (AMD EPYC), summing to 61 s."]}}